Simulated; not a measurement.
{"series": "The resistivity of foreign atoms on the Si site 8h of Mo5Si3", "what_changes": "the foreign element", "about": "These values are gathered from the members' own records, and the series may have further members that aren't given here. A pair of members is compared in the methods that have both. The methods disagree on it if two put it in opposite orders, each by more than any stated margin, and it's otherwise too close to tell if one is within that margin. Signs are counted likewise. A percentage is null where the mean size is within the margin. Agreement between methods doesn't show that they're right.", "quantities": [{"quantity": "the added resistivity in the dilute limit, in µΩ·cm per at.%, as a mean over directions", "methods_and_checks": ["The cold residual resistivity of a lone relaxed defect, by plane-wave PAW DFT, with no spin–orbit coupling. This method passed its lab check on elemental metals. The main method differed from the measured residual resistivities of 67 solutes and vacancies, in 12 elemental metals, by 30% on average, where our limit for passing is 35%. The 6 vacancies were off by a factor of 1.6 on average (5 too high), and the 12 solutes in cobalt by a factor of 1.6 on average (11 too low). The worst was a magnetic solute, too low by a factor of 4.9 in r²SCAN, but within a quarter in three other functionals. The main method differed from 6 less certain values, among them Ru's only two, by a factor of 2.3 on average. We found no measurement for Rh, Ir or a compound."], "members": [{"member": "C", "r²SCAN": 34.3, "PBEsol": 32.6, "RPBE": 33.6, "LAK": 35.0}, {"member": "N bound to a vacancy on the Si site 8h", "r²SCAN": 42.0, "PBEsol": 41.4, "RPBE": 42.2, "LAK": 42.0}, {"member": "Cl", "r²SCAN": 26.5, "PBEsol": 28.2, "RPBE": 28.3, "LAK": 27.8}], "agreement": {"margin": 0.1, "all methods": {"on_each_member's_sign": {"agree": 3, "disagree": 0}, "on_each_pair's_order": {"agree": 3, "disagree": 0}}, "PBEsol against r²SCAN": {"on_each_member's_sign": {"agree": 3, "disagree": 0}, "on_each_pair's_order": {"agree": 3, "disagree": 0}, "mean_difference": -0.2, "mean_absolute_difference_as_percent_of_the_mean_size": 3.9, "mean_absolute_difference_in_changes_between_members_as_percent_of_their_mean_size": 21.9}, "RPBE against r²SCAN": {"on_each_member's_sign": {"agree": 3, "disagree": 0}, "on_each_pair's_order": {"agree": 3, "disagree": 0}, "mean_difference": 0.433, "mean_absolute_difference_as_percent_of_the_mean_size": 2.6, "mean_absolute_difference_in_changes_between_members_as_percent_of_their_mean_size": 16.1}, "LAK against r²SCAN": {"on_each_member's_sign": {"agree": 3, "disagree": 0}, "on_each_pair's_order": {"agree": 3, "disagree": 0}, "mean_difference": 0.667, "mean_absolute_difference_as_percent_of_the_mean_size": 1.9, "mean_absolute_difference_in_changes_between_members_as_percent_of_their_mean_size": 8.4}}}]}